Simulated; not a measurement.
{"material": "P2₁/m ZrTe₃(001) on P-6m2 NbN(10-11)", "family": "joints between two conductors", "design": {"substrate": "NbN P-6m2", "film": "ZrTe3", "fit": 1}, "method": "One abrupt interface between two stoichiometric slabs in vacuum, at 0 K, with the film strained to the substrate. Indices are on the axes of each space group's standard setting. Each crystal was relaxed beforehand in r²SCAN+rVV10 in VASP. The learned potential PET-MAD ranked its faces and endings, and with D3 chose the arrangement, and but for magnetic metals and some other magnets set the film's thinning and inner displacements and each slab's far face, which DFT holds as they are. r²SCAN+rVV10 in our DFT code (PAW, 480 eV, dipole correction) relaxed up to 6 Å on each side of the interface, and the same atoms of each slab alone, for up to three pairs of endings. The values are those of the pair with the highest work of separation less the cost of its two cuts, which is the potential's less what the bare slabs gain in DFT.", "check_against_measurements": {"summary": "The works were compared with published values for 30 pairs. The 6 pairs of solid elements, whose values rest on estimated surface energies, were 0.27 J/m² off (root mean square), but the 24 of a metal on a carbide, nitride or boride, mostly measured as liquid drops and then raised by 28% (the median by which the solid metals' calculated surface energies exceed their liquids' measured surface tensions), were 1.3 J/m² too high on average, and their differences hardly beat predicting none (1.15 against 1.26 J/m²). The work functions of 41 faces, nearly all of elements, were 0.31 eV off, and 0.11 eV too low on average. Works between other compounds, and the distance, are unchecked. About a fifth of the library was added after this comparison: most of its magnets, ordered alloys and semimetals, every crystal of over 24 atoms, and those with Pr, Nd or a noble gas.", "properties": {"work of separation": {"bar": "missed, with an error in a change of 1.18 J/m², against a bar of 0.45 and 1.44 for predicting no change", "least_change_taken_as_resolved": "1.45 J/m²"}, "contact potential": {"bar": "missed, with an error in a change of 0.41 eV, against a bar of 0.30 and 0.82 for predicting no change", "least_change_taken_as_resolved": "0.45 eV"}}}, "warnings": ["Nothing tests how far the two crystals would react in time, or whether this interface could be grown. Other faces, endings or oxygen contents can give very different values."], "substrate": {"formula": "NbN", "space_group": "P-6m2", "lattice_lengths_A": [2.948, 2.948, 2.873], "face": "(10-11)", "cells_in_the_ending": 1, "outer_planes_before_relaxing": "Nb, N at 0.3 Å, Nb at 1.9 Å, N at 2.2 Å", "on_the_relaxed_bare_face": "each element's outermost atom lies at a depth of 0.0 Å for Nb and 0.3 Å for N", "bare_work_function_eV": 3.64}, "film": {"formula": "ZrTe3", "space_group": "P2_1/m", "lattice_lengths_A": [5.916, 3.972, 10.22], "face": "(001)", "cells_in_the_ending": 1, "outer_planes_before_relaxing": "Te₂, Zr at 1.7 Å, Te at 2.9 Å", "on_the_relaxed_bare_face": "each element's outermost atom lies at a depth of 0.0 Å for Te and 1.8 Å for Zr", "note": "The lattice lengths are the unstrained crystal's, and the bare levels the strained film's.", "bare_work_function_eV": 4.79}, "fit": "2 cells of ZrTe₃(001) on 4 of NbN(10-11), with [100] along [1-210], in 45.3 Å² and 88 atoms; the film is strained by −0.3% and −3.2% in the plane and +1.5% along its normal", "values": {"work_of_separation_J_per_m2": 2.22, "shortest_distance_across_A": 2.78, "contact_potential_eV": 1.15}, "standard_errors": {}, "definitions": {"work_of_separation_J_per_m2": "The energy to part the interface into two relaxed slabs, with the film still strained.", "shortest_distance_across_A": "The shortest distance between an atom of the substrate and one of the film.", "contact_potential_eV": "The film's work function less the substrate's, on the bare faces that join."}, "search": ["the learned potential PET-MAD, with D3's dispersion, relaxed 32 placings, and has a work of separation of 2.30 J/m² for this one", "NbN ends, before relaxing and in one cell of its face, in Nb, N at 0.3 Å, Nb at 1.9 Å, N at 2.2 Å", "ZrTe₃ ends, before relaxing and in one cell of its face, in Te₂, Zr at 1.7 Å, Te at 2.9 Å"], "other_endings": [], "bonding": "shortest distance across 2.78 Å (Te–Nb, the film's atom first); contacts within 1.17 times their covalent radii and 0.7 Å of both atoms' shortest: Te–Nb 13.2 per nm² at 2.78–2.97 Å", "structure": {"cell_A": [[-5.896, 0.0, 0.0], [0.0, -7.687, 0.0], [0.0, 0.0, 44.8]], "symbols": "N Nb N Nb N Nb N Nb N Nb N Nb N Nb N Nb N Nb N Nb N Nb N Nb N Nb N Nb N Nb N Nb N Nb N Nb N Nb N Nb N Nb N Nb N Nb N Nb N Nb N Nb N Nb N Nb Te Te Zr Te Te Zr Te Te Te Te Zr Te Te Zr Te Te Te Te Zr Te Te Zr Te Te Te Te Zr Te Te Zr Te Te", "substrate_atoms": 56, "positions_from_the_learned_potential_A": [[-1.47, -0.96, 6.7], [-2.94, -2.44, 6.94], [-1.47, -3.0, 8.52], [-1.47, -0.81, 8.82], [-2.95, -1.31, 10.43], [-1.47, -2.94, 10.75], [-2.95, -3.45, 12.34], [-2.95, -1.24, 12.65], [-1.48, -1.75, 14.24], [-2.95, -3.39, 14.56], [-2.95, -0.04, 16.14], [-1.47, -1.69, 16.49], [-2.95, -2.16, 18.0], [-4.43, -3.81, 18.4], [-5.9, -4.8, 6.7], [-1.47, -6.28, 6.94], [-5.9, -6.84, 8.52], [-5.89, -4.65, 8.82], [-1.47, -5.15, 10.43], [-5.9, -6.78, 10.75], [-1.47, -7.29, 12.34], [-1.47, -5.09, 12.65], [-0.0, -5.59, 14.25], [-1.47, -7.23, 14.56], [-1.48, -3.89, 16.17], [-0.0, -5.53, 16.52], [-1.48, -6.03, 18.04], [-2.95, -0.02, 18.34], [-4.42, -0.96, 6.7], [-5.89, -2.44, 6.94], [-4.42, -3.0, 8.52], [-4.42, -0.81, 8.82], [-5.9, -1.31, 10.43], [-4.42, -2.94, 10.75], [-0.0, -3.45, 12.34], [-5.9, -1.24, 12.65], [-4.42, -1.75, 14.24], [-0.0, -3.39, 14.56], [-0.0, -0.04, 16.14], [-4.42, -1.69, 16.48], [-5.9, -2.16, 18.01], [-1.49, -3.82, 18.4], [-2.95, -4.8, 6.7], [-4.42, -6.28, 6.94], [-2.95, -6.84, 8.52], [-2.95, -4.65, 8.82], [-4.42, -5.15, 10.43], [-2.95, -6.78, 10.75], [-4.42, -7.29, 12.34], [-4.42, -5.09, 12.65], [-2.95, -5.59, 14.25], [-4.42, -7.23, 14.56], [-4.43, -3.89, 16.17], [-2.95, -5.53, 16.52], [-4.43, -6.02, 18.03], [-5.88, -0.03, 18.36], [-4.68, -6.06, 38.1], [-1.62, -6.05, 38.09], [-0.2, -0.29, 36.39], [-3.15, -0.3, 35.23], [-0.2, -6.05, 34.15], [-3.15, -6.06, 33.0], [-1.72, -0.31, 31.3], [-4.53, -0.28, 31.23], [-0.19, -6.06, 27.88], [-3.01, -6.05, 27.82], [-1.58, -0.29, 26.12], [-4.52, -0.29, 24.93], [-1.57, -6.03, 23.88], [-4.51, -6.03, 22.74], [-3.08, -0.29, 21.1], [-0.15, -0.29, 21.14], [-4.68, -2.21, 38.1], [-1.62, -2.21, 38.09], [-0.2, -4.13, 36.39], [-3.15, -4.14, 35.23], [-0.2, -2.21, 34.15], [-3.15, -2.22, 33.0], [-1.72, -4.15, 31.3], [-4.53, -4.12, 31.23], [-0.19, -2.21, 27.88], [-3.01, -2.21, 27.82], [-1.58, -4.13, 26.12], [-4.52, -4.13, 24.95], [-1.57, -2.24, 23.87], [-4.52, -2.24, 22.73], [-2.99, -4.15, 20.93], [-0.02, -4.15, 20.9]], "relaxed_positions_A": [[-1.47, -0.96, 6.7], [-2.94, -2.44, 6.94], [-1.47, -3.0, 8.52], [-1.47, -0.81, 8.82], [-2.95, -1.31, 10.43], [-1.47, -2.94, 10.75], [-2.95, -3.45, 12.34], [-2.95, -1.24, 12.65], [-1.47, -1.75, 14.24], [-2.95, -3.39, 14.56], [-2.95, -0.04, 16.14], [-1.48, -1.7, 16.46], [-2.95, -2.15, 17.99], [-4.43, -3.82, 18.39], [-5.9, -4.8, 6.7], [-1.47, -6.28, 6.94], [-5.9, -6.84, 8.52], [-5.89, -4.65, 8.82], [-1.47, -5.15, 10.43], [-5.9, -6.78, 10.75], [-1.47, -7.29, 12.34], [-1.47, -5.09, 12.65], [-0.0, -5.59, 14.25], [-1.48, -7.23, 14.56], [-1.48, -3.89, 16.18], [-0.0, -5.53, 16.5], [-1.48, -6.02, 18.0], [-2.92, -0.02, 18.36], [-4.42, -0.96, 6.7], [-5.89, -2.44, 6.94], [-4.42, -3.0, 8.52], [-4.42, -0.81, 8.82], [-5.9, -1.31, 10.43], [-4.42, -2.94, 10.75], [0.0, -3.45, 12.34], [-5.9, -1.24, 12.65], [-4.42, -1.75, 14.24], [-0.0, -3.39, 14.56], [-0.0, -0.04, 16.15], [-4.43, -1.69, 16.47], [-5.9, -2.15, 17.99], [-1.48, -3.81, 18.39], [-2.95, -4.8, 6.7], [-4.42, -6.28, 6.94], [-2.95, -6.84, 8.52], [-2.95, -4.65, 8.82], [-4.42, -5.15, 10.43], [-2.95, -6.78, 10.75], [-4.42, -7.29, 12.34], [-4.42, -5.09, 12.65], [-2.95, -5.59, 14.25], [-4.42, -7.23, 14.56], [-4.42, -3.88, 16.17], [-2.95, -5.53, 16.5], [-4.43, -5.99, 18.01], [-5.93, -0.02, 18.37], [-4.64, -6.0, 38.12], [-1.58, -5.99, 38.1], [-0.15, -0.23, 36.4], [-3.11, -0.24, 35.24], [-0.15, -5.99, 34.16], [-3.11, -6.0, 33.01], [-1.68, -0.25, 31.31], [-4.49, -0.22, 31.24], [-0.14, -6.0, 27.89], [-2.96, -5.99, 27.83], [-1.53, -0.23, 26.13], [-4.48, -0.24, 24.97], [-1.53, -5.97, 23.9], [-4.48, -6.0, 22.79], [-2.99, -0.22, 21.13], [-0.1, -0.22, 21.16], [-4.64, -2.15, 38.12], [-1.58, -2.15, 38.1], [-0.15, -4.07, 36.4], [-3.11, -4.08, 35.24], [-0.15, -2.15, 34.16], [-3.11, -2.16, 33.01], [-1.68, -4.09, 31.31], [-4.49, -4.06, 31.24], [-0.14, -2.15, 27.89], [-2.96, -2.15, 27.83], [-1.53, -4.07, 26.13], [-4.48, -4.06, 24.97], [-1.53, -2.17, 23.9], [-4.47, -2.15, 22.75], [-3.0, -4.1, 20.93], [-0.02, -4.09, 20.92]], "largest_force_eV_per_A": 0.066}, "run_times": ["structure search with the learned potential PET-MAD and D3 (88 atoms): 109 s on 16 vCPUs (AMD EPYC).", "r²SCAN+rVV10 relaxation of a slab in our DFT code, 3 runs (32 to 88 atoms): 68 to 303 s each on 16 vCPUs (AMD EPYC).", "r²SCAN+rVV10 single point of a slab in our DFT code, 3 runs (32 to 88 atoms): 34 to 159 s each on 16 vCPUs (AMD EPYC, Intel Xeon)."]}